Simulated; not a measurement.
{"formula": "La3Ag4In2", "space_group": "C2/m", "property": "optical response and colour of a metal", "method": {"name": "r²SCAN", "program": "dft", "known_error": "In our tests on 21 metals, its reflectance near 633 nm missed the measured one by 4 percentage points in the median, but by 19 to 28 in copper, TiN and AuAl₂, and in an earlier test by 38 in VN."}, "notes": ["The spectrum is that of independent particles, without local fields or spin–orbit coupling. The free electrons' damping isn't calculated, but taken as 0.1 eV. The transitions between bands are smeared by 0.1 eV, and their lifetimes, which would smooth peaks and dips, are left out.", "A reflectance is a flat surface's at normal incidence, and the colour is that of its mirror reflection in daylight. They and ε are means over polarisations. The film is free-standing and has that mean ε, and the sunlight is AM1.5G. The sphere is far smaller than the wavelength, and a value for a range is a mean over photon energy.", "r²SCAN puts the filled d bands of Ag too high, so any transitions from them begin too low, in a true metal by some tenths of an eV. r²SCAN misplaces the f levels of La, so the transitions from or to them are unreliable.", "The lowest plasmon is taken as the first energy at which ε₁ rises through zero with an ε₂ under 2, or under 5 if that zero is sharp. The strongest peak of energy loss can lie far higher. Over 8 eV ε₁ often grazes zero, so the plasmon can be many eV wide, and another zero could have counted. Its energy hasn't been tested against measurement."], "values": {"unscreened_plasma_energy_of_free_electrons_eV": 3.28, "least_unscreened_plasma_energy_over_polarisations_eV": 2.74, "polarisation_of_plasmon_and_onset": "in the direction in which the crystal conducts best", "lowest_plasmon_eV": 11.04, "interband_onset_eV": null, "reflectance_percent": {"450 nm": 45, "550 nm": 57, "633 nm": 62, "650 nm": 63}, "permittivity_at_633_nm": {"ε1": -8.3, "ε2": 14}, "interband_ε2": {"0.5 eV": 69, "0.75 eV": 52, "1 eV": 35, "1.25 eV": 26, "1.5 eV": 22, "2 eV": 13, "3 eV": 7.2, "5 eV": 6.0}, "plasmonic_quality_−ε1/ε2_at_633_nm": 0.6, "colour_CIELAB": {"L*": 80, "a*": 0, "b*": 11, "C*": 11}, "sunlight_absorbed_by_an_opaque_piece_percent": 39, "daylight_through_a_10_nm_film_percent": 36, "width_of_hyperbolic_range_eV": 0.0, "absorption_of_a_small_sphere_in_water_um2_per_um3": {"400 to 700 nm": 27, "700 to 1350 nm": 5.9}, "mean_interband_ε2_from_800_to_2500_nm": 39}, "structure": {"cell": {"a": 11.421, "b": 4.852, "c": 9.27, "beta": 115.36}, "sites": [["La", "2a", 0, 0, 0], ["La", "4i", 0.3475, 0, 0.3188], ["Ag", "4i", 0.0814, 0, 0.4154], ["Ag", "4i", 0.2806, 0, 0.9458], ["In", "4i", 0.3645, 0, 0.6986]], "relaxed_in": "r²SCAN", "starting_structure": "a calculated one from the Alexandria database"}, "ground_state": {"method": "r²SCAN", "program": "dft", "energy_above_hull_meV_per_atom": 38, "magnetic_order": "none"}, "notes_on_the_results": {"notes": ["The free electrons' plasma energy is 3.28 eV (3.6 along b, 3.5 at 21° from c and 2.7 at 47° from a). The plasmon is given for light polarised in the direction in which the crystal conducts best. That polarisation's ε₁ first rises through zero at 3.18 eV, but with an ε₂ of 6.0 that is too damped to count as a plasmon. The lowest zero that is sharp, or has little loss, is the plasmon at 11.04 eV.", "Up to 8 eV, the mean ε₂ of the transitions between bands has a local peak of 8.1 at 4.1 eV. For light polarised in the direction in which the crystal conducts best, the ε₂ of the transitions between bands is already over 1 at 0.3 eV, the lowest energy that is looked at, so no onset is given. A clear window, in which it stays under 1 just above the plasmon, is looked for only where the plasmon lies under 5 eV.", "At 633 nm, by axis, ε is −13 + 14i at 52° from a, −6.1 + 14i at 26° from c and −6.0 + 13i along b. Depending on the polarisation, the reflectance runs from 58 to 70%, a contrast of 12 points.", "The absorption of a small sphere of it in water has no strong, clear peak between 0.5 and 5 eV, but rises to 73 μm² per μm³ by 5 eV. The sphere's plasmon needs ε₁ near −3.5 and a small ε₂.", "From 3.19 eV to 4.84 eV, ε₁ is negative for one polarisation and positive for another, and that is the widest of several such stretches. But to count as hyperbolic it has to be larger in size than ε₂ in both, and no such range is 0.05 eV wide. Within that stretch it comes nearest at 3.77 eV, where ε is −1.9 + 6.0i at 50° from a and 1.9 + 6.4i along b."]}, "run_times": {"this_property": ["r²SCAN single point with independent-particle optics (9 atoms, 288 k-points, 170 bands, k·p interpolation between the k-points): 64 s on 16 vCPUs (AMD EPYC)."]}}